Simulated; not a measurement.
{"material": "amorphous Hf₀.₇Ti₀.₃O₂ on GaN", "family": "amorphous insulators on GaN and silicon carbide", "design": {"channel": "GaN", "host": "Hf", "guest": "Ti", "share": 0.3, "nitrogen": 0}, "what": "one periodic stack of amorphous Hf₀.₇Ti₀.₃O₂ and GaN(0001), with two interfaces", "formula": "Ga120Hf25Ti11H18N120O81", "method": "Quenched from the melt with the learned potential PET-MAD, and partly relaxed in r²SCAN with the channel's inner planes held. The barriers use this stack's line-up, HSE06 edges for the channel, and dielectric-dependent PBE0 edges for the vibrating glass. The channel is two mirrored halves, whose backs are capped with hydrogen and face each other across a gap.", "check_against_measurements": {"summary": "Barriers for holes were compared with 18 photoemission values from three groups, mostly of simple oxides on GaN. A change of insulator within one group's values was 0.63 eV off, against 1.03 eV for predicting no change, but among the metal oxides alone it was hardly better than predicting no change. Barriers for electrons failed the same check (1.6 eV off, no better than no change), and oxynitrides, the interface's own dipole and the other properties are unchecked.", "properties": {"barrier for holes": {"bar": "missed, with an error in a change of 0.63 eV, where 0.5 was allowed and predicting no change gives 1.03", "least_change_taken_as_resolved": "0.65 eV"}}, "failed": {"barrier for electrons": "an error in a change of 1.63 eV, against a bar of 0.50 and 1.60 for predicting no change"}}, "known_limit": "Against 12 measured cases on GaN and SiC, ten of this method's conduction edges were within about 0.8 eV, as often high as low. MgO's was about 3 eV too low, and that of an oxide of Al and Ti 1.5 eV too high. So a change in the barrier for electrons between insulators was no better than predicting none.", "caveats": ["By our own rule, a cell is partly crystallised if its cations' strongest Bragg peak is over half a perfect crystal's. Glassy ones have 0.15 to 0.4 of it, and some lie between.", "The hybrid's gaps of these glasses can miss those of real films by about 2 eV either way. Silica's is 9.9 eV against a measured 8.9 (Afanas'ev and Stesmans, 2000), and MgO's barriers on GaN are 2.3 eV for holes and 0.1 for electrons, against a measured 1.2 and 2.8 (Supardan and colleagues, 2019)."], "against_photoemission": "This very pair wasn't compared. In the check's HfO₂ on GaN, the barrier for holes is 0.31 eV above the median of 2 series of measurements (whose values span 1.3 eV). This design may miss by another amount.", "quench_ps": 13.8, "partly_crystallised": false, "strongest_bragg_peak_of_the_cations": 0.265, "barriers_ev": {"electrons": 0.958, "holes": 1.179}, "r2scan_gap_at_one_k_point_ev": 2.151, "largest_force_left_ev_angstrom": 0.055, "structure_from_learned_potential": {"lattice_angstrom": [[9.567, 5.524, 0.0], [-9.567, 5.524, 0.0], [0.0, 0.0, 44.944]], "sites_fractional": [["Ga", 0.9966, 0.4968, 0.6242], ["Ga", 0.1652, 0.836, 0.6249], ["Ga", 0.9906, 0.9961, 0.6263], ["Ga", 0.1647, 0.334, 0.625], ["Ga", 0.3298, 0.6628, 0.623], ["Ga", 0.3266, 0.165, 0.6228], ["Ga", 0.4969, 0.4978, 0.6234], ["Ga", 0.6647, 0.8304, 0.6276], ["Ga", 0.4965, 0.9952, 0.6251], ["Ga", 0.6617, 0.3307, 0.6214], ["Ga", 0.8306, 0.6639, 0.626], ["Ga", 0.8316, 0.1663, 0.6248], ["N", 0.1634, 0.6673, 0.6108], ["N", 0.3321, 0.9984, 0.61], ["N", 0.1579, 0.1632, 0.6108], ["N", 0.3306, 0.4984, 0.6089], ["N", 0.4994, 0.8312, 0.6111], ["N", 0.493, 0.3309, 0.6087], ["N", 0.666, 0.6655, 0.611], ["N", 0.8278, 0.9974, 0.611], ["N", 0.6624, 0.1608, 0.6098], ["N", 0.8311, 0.4994, 0.61], ["N", 0.9966, 0.8324, 0.6108], ["N", 0.999, 0.3333, 0.6099], ["Ga", 0.1661, 0.6669, 0.5669], ["Ga", 0.3335, 0.9995, 0.5666], ["Ga", 0.1647, 0.1661, 0.567], ["Ga", 0.3328, 0.4994, 0.5662], ["Ga", 0.501, 0.8335, 0.5672], ["Ga", 0.4988, 0.3333, 0.5659], ["Ga", 0.6671, 0.6671, 0.5673], ["Ga", 0.8325, 0.9993, 0.5674], ["Ga", 0.6662, 0.1651, 0.5666], ["Ga", 0.8336, 0.5009, 0.5666], ["Ga", 0.9994, 0.8334, 0.5672], ["Ga", 0.0002, 0.3333, 0.5667], ["N", 0.0, 0.5, 0.5522], ["N", 0.1667, 0.8333, 0.5522], ["N", 0.0, 0.0, 0.5522], ["N", 0.1667, 0.3333, 0.5522], ["N", 0.3333, 0.6667, 0.5522], ["N", 0.3333, 0.1667, 0.5522], ["N", 0.5, 0.5, 0.5522], ["N", 0.6667, 0.8333, 0.5522], ["N", 0.5, 0.0, 0.5522], ["N", 0.6667, 0.3333, 0.5522], ["N", 0.8333, 0.6667, 0.5522], ["N", 0.8333, 0.1667, 0.5522], ["Ga", 0.0, 0.5, 0.5087], ["Ga", 0.1667, 0.8333, 0.5087], ["Ga", 0.0, 0.0, 0.5087], ["Ga", 0.1667, 0.3333, 0.5087], ["Ga", 0.3333, 0.6667, 0.5087], ["Ga", 0.3333, 0.1667, 0.5087], ["Ga", 0.5, 0.5, 0.5087], ["Ga", 0.6667, 0.8333, 0.5087], ["Ga", 0.5, 0.0, 0.5087], ["Ga", 0.6667, 0.3333, 0.5087], ["Ga", 0.8333, 0.6667, 0.5087], ["Ga", 0.8333, 0.1667, 0.5087], ["N", 0.1667, 0.6667, 0.4945], ["N", 0.3333, 1.0, 0.4945], ["N", 0.1667, 0.1667, 0.4945], ["N", 0.3333, 0.5, 0.4945], ["N", 0.5, 0.8333, 0.4945], ["N", 0.5, 0.3333, 0.4945], ["N", 0.6667, 0.6667, 0.4945], ["N", 0.8333, 1.0, 0.4945], ["N", 0.6667, 0.1667, 0.4945], ["N", 0.8333, 0.5, 0.4945], ["N", 0.0, 0.8333, 0.4945], ["N", 1.0, 0.3333, 0.4945], ["Ga", 0.1667, 0.6667, 0.4509], ["Ga", 0.3333, 1.0, 0.4509], ["Ga", 0.1667, 0.1667, 0.4509], ["Ga", 0.3333, 0.5, 0.4509], ["Ga", 0.5, 0.8333, 0.4509], ["Ga", 0.5, 0.3333, 0.4509], ["Ga", 0.6667, 0.6667, 0.4509], ["Ga", 0.8333, 1.0, 0.4509], ["Ga", 0.6667, 0.1667, 0.4509], ["Ga", 0.8333, 0.5, 0.4509], ["Ga", 0.0, 0.8333, 0.4509], ["Ga", 1.0, 0.3333, 0.4509], ["N", 0.0, 0.5, 0.4367], ["N", 0.1667, 0.8333, 0.4367], ["N", 0.0, 0.0, 0.4367], ["N", 0.1667, 0.3333, 0.4367], ["N", 0.3333, 0.6667, 0.4367], ["N", 0.3333, 0.1667, 0.4367], ["N", 0.5, 0.5, 0.4367], ["N", 0.6667, 0.8333, 0.4367], ["N", 0.5, 0.0, 0.4367], ["N", 0.6667, 0.3333, 0.4367], ["N", 0.8333, 0.6667, 0.4367], ["N", 0.8333, 0.1667, 0.4367], ["Ga", 0.0, 0.5, 0.3931], ["Ga", 0.1667, 0.8333, 0.3931], ["Ga", 0.0, 0.0, 0.3931], ["Ga", 0.1667, 0.3333, 0.3931], ["Ga", 0.3333, 0.6667, 0.3931], ["Ga", 0.3333, 0.1667, 0.3931], ["Ga", 0.5, 0.5, 0.3931], ["Ga", 0.6667, 0.8333, 0.3931], ["Ga", 0.5, 0.0, 0.3931], ["Ga", 0.6667, 0.3333, 0.3931], ["Ga", 0.8333, 0.6667, 0.3931], ["Ga", 0.8333, 0.1667, 0.3931], ["N", 0.1667, 0.6667, 0.3789], ["N", 0.3333, 1.0, 0.3789], ["N", 0.1667, 0.1667, 0.3789], ["N", 0.3333, 0.5, 0.3789], ["N", 0.5, 0.8333, 0.3789], ["N", 0.5, 0.3333, 0.3789], ["N", 0.6667, 0.6667, 0.3789], ["N", 0.8333, 1.0, 0.3789], ["N", 0.6667, 0.1667, 0.3789], ["N", 0.8333, 0.5, 0.3789], ["N", 0.0, 0.8333, 0.3789], ["N", 1.0, 0.3333, 0.3789], ["H", 0.3333, 1.0, 0.3562], ["H", 0.1667, 0.1667, 0.3562], ["H", 0.3333, 0.5, 0.3562], ["H", 0.5, 0.8333, 0.3562], ["H", 0.6667, 0.6667, 0.3562], ["H", 0.6667, 0.1667, 0.3562], ["H", 0.8333, 0.5, 0.3562], ["H", 0.0, 0.8333, 0.3562], ["H", 1.0, 0.3333, 0.3562], ["Ga", 0.9944, 0.4986, 0.9986], ["Ga", 0.1666, 0.8373, 0.0017], ["Ga", 0.9972, 0.9978, 0.0005], ["Ga", 0.1648, 0.3411, 0.9974], ["Ga", 0.3359, 0.6714, 0.0019], ["Ga", 0.3341, 0.1691, 0.001], ["Ga", 0.495, 0.4979, 0.9988], ["Ga", 0.6667, 0.8369, 0.0013], ["Ga", 0.4975, 0.002, 0.0023], ["Ga", 0.6618, 0.3358, 0.9999], ["Ga", 0.8303, 0.6626, 0.0024], ["Ga", 0.8379, 0.1696, 0.9989], ["N", 0.1636, 0.6663, 0.0129], ["N", 0.3316, 0.0025, 0.016], ["N", 0.164, 0.1705, 0.0119], ["N", 0.3316, 0.5013, 0.0143], ["N", 0.5013, 0.8372, 0.016], ["N", 0.4979, 0.3359, 0.0151], ["N", 0.6626, 0.666, 0.0131], ["N", 0.8339, 0.0025, 0.0148], ["N", 0.6691, 0.1703, 0.0126], ["N", 0.8307, 0.4966, 0.0153], ["N", 0.9971, 0.8324, 0.0154], ["N", 0.9999, 0.3367, 0.014], ["Ga", 0.1656, 0.6659, 0.0574], ["Ga", 0.3332, 0.0005, 0.0587], ["Ga", 0.1663, 0.1679, 0.0568], ["Ga", 0.333, 0.4993, 0.0575], ["Ga", 0.5004, 0.8338, 0.0587], ["Ga", 0.5002, 0.3341, 0.058], ["Ga", 0.6654, 0.6661, 0.0575], ["Ga", 0.8336, 0.0008, 0.0579], ["Ga", 0.668, 0.1679, 0.0572], ["Ga", 0.8334, 0.4989, 0.0581], ["Ga", 0.9997, 0.8335, 0.0583], ["Ga", 0.0005, 0.334, 0.0572], ["N", 0.0, 0.5, 0.072], ["N", 0.1667, 0.8333, 0.072], ["N", 0.0, 0.0, 0.072], ["N", 0.1667, 0.3333, 0.072], ["N", 0.3333, 0.6667, 0.072], ["N", 0.3333, 0.1667, 0.072], ["N", 0.5, 0.5, 0.072], ["N", 0.6667, 0.8333, 0.072], ["N", 0.5, 0.0, 0.072], ["N", 0.6667, 0.3333, 0.072], ["N", 0.8333, 0.6667, 0.072], ["N", 0.8333, 0.1667, 0.072], ["Ga", 0.0, 0.5, 0.1156], ["Ga", 0.1667, 0.8333, 0.1156], ["Ga", 0.0, 0.0, 0.1156], ["Ga", 0.1667, 0.3333, 0.1156], ["Ga", 0.3333, 0.6667, 0.1156], ["Ga", 0.3333, 0.1667, 0.1156], ["Ga", 0.5, 0.5, 0.1156], ["Ga", 0.6667, 0.8333, 0.1156], ["Ga", 0.5, 0.0, 0.1156], ["Ga", 0.6667, 0.3333, 0.1156], ["Ga", 0.8333, 0.6667, 0.1156], ["Ga", 0.8333, 0.1667, 0.1156], ["N", 0.1667, 0.6667, 0.1298], ["N", 0.3333, 1.0, 0.1298], ["N", 0.1667, 0.1667, 0.1298], ["N", 0.3333, 0.5, 0.1298], ["N", 0.5, 0.8333, 0.1298], ["N", 0.5, 0.3333, 0.1298], ["N", 0.6667, 0.6667, 0.1298], ["N", 0.8333, 1.0, 0.1298], ["N", 0.6667, 0.1667, 0.1298], ["N", 0.8333, 0.5, 0.1298], ["N", 0.0, 0.8333, 0.1298], ["N", 1.0, 0.3333, 0.1298], ["Ga", 0.1667, 0.6667, 0.1734], ["Ga", 0.3333, 1.0, 0.1734], ["Ga", 0.1667, 0.1667, 0.1734], ["Ga", 0.3333, 0.5, 0.1734], ["Ga", 0.5, 0.8333, 0.1734], ["Ga", 0.5, 0.3333, 0.1734], ["Ga", 0.6667, 0.6667, 0.1734], ["Ga", 0.8333, 1.0, 0.1734], ["Ga", 0.6667, 0.1667, 0.1734], ["Ga", 0.8333, 0.5, 0.1734], ["Ga", 0.0, 0.8333, 0.1734], ["Ga", 1.0, 0.3333, 0.1734], ["N", 0.0, 0.5, 0.1876], ["N", 0.1667, 0.8333, 0.1876], ["N", 0.0, 0.0, 0.1876], ["N", 0.1667, 0.3333, 0.1876], ["N", 0.3333, 0.6667, 0.1876], ["N", 0.3333, 0.1667, 0.1876], ["N", 0.5, 0.5, 0.1876], ["N", 0.6667, 0.8333, 0.1876], ["N", 0.5, 0.0, 0.1876], ["N", 0.6667, 0.3333, 0.1876], ["N", 0.8333, 0.6667, 0.1876], ["N", 0.8333, 0.1667, 0.1876], ["Ga", 0.0, 0.5, 0.2311], ["Ga", 0.1667, 0.8333, 0.2311], ["Ga", 0.0, 0.0, 0.2311], ["Ga", 0.1667, 0.3333, 0.2311], ["Ga", 0.3333, 0.6667, 0.2311], ["Ga", 0.3333, 0.1667, 0.2311], ["Ga", 0.5, 0.5, 0.2311], ["Ga", 0.6667, 0.8333, 0.2311], ["Ga", 0.5, 0.0, 0.2311], ["Ga", 0.6667, 0.3333, 0.2311], ["Ga", 0.8333, 0.6667, 0.2311], ["Ga", 0.8333, 0.1667, 0.2311], ["N", 0.1667, 0.6667, 0.2454], ["N", 0.3333, 1.0, 0.2454], ["N", 0.1667, 0.1667, 0.2454], ["N", 0.3333, 0.5, 0.2454], ["N", 0.5, 0.8333, 0.2454], ["N", 0.5, 0.3333, 0.2454], ["N", 0.6667, 0.6667, 0.2454], ["N", 0.8333, 1.0, 0.2454], ["N", 0.6667, 0.1667, 0.2454], ["N", 0.8333, 0.5, 0.2454], ["N", 0.0, 0.8333, 0.2454], ["N", 1.0, 0.3333, 0.2454], ["H", 0.3333, 1.0, 0.2681], ["H", 0.1667, 0.1667, 0.2681], ["H", 0.3333, 0.5, 0.2681], ["H", 0.5, 0.8333, 0.2681], ["H", 0.6667, 0.6667, 0.2681], ["H", 0.6667, 0.1667, 0.2681], ["H", 0.8333, 0.5, 0.2681], ["H", 0.0, 0.8333, 0.2681], ["H", 1.0, 0.3333, 0.2681], ["O", 0.912, 0.6261, 0.9089], ["O", 0.3515, 0.3981, 0.904], ["O", 0.8763, 0.5031, 0.7173], ["Ti", 0.3413, 0.0724, 0.8021], ["Hf", 0.9164, 0.6296, 0.8024], ["Ti", 0.1522, 0.5448, 0.8612], ["O", 0.8499, 0.1758, 0.7331], ["O", 0.2441, 0.9595, 0.8311], ["Hf", 0.6831, 0.4359, 0.7335], ["O", 0.9987, 0.826, 0.713], ["O", 0.5667, 0.9822, 0.866], ["O", 0.0101, 0.1773, 0.9094], ["Hf", 0.4951, 0.5827, 0.749], ["Hf", 0.7614, 0.6532, 0.8814], ["O", 0.3442, 0.6166, 0.8523], ["O", 0.0409, 0.6079, 0.7742], ["O", 0.8512, 0.1934, 0.6646], ["Ti", 0.8743, 0.3572, 0.841], ["O", 0.0768, 0.0279, 0.8645], ["O", 0.198, 0.7309, 0.8688], ["O", 0.8871, 0.1739, 0.9588], ["O", 0.1402, 0.8886, 0.9065], ["O", 0.5185, 0.1702, 0.9136], ["O", 0.414, 0.5202, 0.7991], ["Hf", 0.1043, 0.8664, 0.8625], ["O", 0.5088, 0.9481, 0.7309], ["O", 0.1904, 0.3146, 0.8439], ["Hf", 0.9814, 0.7993, 0.9362], ["Hf", 0.7948, 0.7994, 0.6969], ["Hf", 0.1511, 0.5557, 0.7503], ["O", 0.4815, 0.4977, 0.6643], ["O", 0.9761, 0.9768, 0.668], ["O", 0.0379, 0.5348, 0.8303], ["O", 0.6467, 0.3676, 0.9594], ["O", 0.7097, 0.2303, 0.8605], ["O", 0.1632, 0.8645, 0.9612], ["Hf", 0.3186, 0.0083, 0.9318], ["Hf", 0.3933, 0.8015, 0.6966], ["Hf", 0.8846, 0.3274, 0.6948], ["O", 0.4712, 0.9778, 0.6682], ["O", 0.836, 0.8248, 0.909], ["O", 0.4603, 0.474, 0.9578], ["Hf", 0.3415, 0.5362, 0.9314], ["O", 0.9883, 0.3752, 0.8745], ["Hf", 0.1744, 0.2126, 0.8822], ["O", 0.4956, 0.3928, 0.7631], ["O", 0.9235, 0.8069, 0.7923], ["O", 0.7999, 0.3118, 0.9168], ["O", 0.3835, 0.8838, 0.9128], ["O", 0.73, 0.9105, 0.8211], ["O", 0.0608, 0.3954, 0.7209], ["O", 0.3803, 0.6966, 0.9616], ["O", 0.6753, 0.8254, 0.6684], ["Ti", 0.511, 0.8616, 0.9401], ["O", 0.6441, 0.015, 0.7782], ["O", 0.4532, 0.6714, 0.7128], ["O", 0.3524, 0.6788, 0.7636], ["Hf", 0.1399, 0.006, 0.6925], ["O", 0.9654, 0.956, 0.9595], ["O", 0.1533, 0.377, 0.7719], ["O", 0.6723, 0.872, 0.9604], ["O", 0.31, 0.1378, 0.6638], ["O", 0.6251, 0.6507, 0.8536], ["Ti", 0.8008, 0.4727, 0.9351], ["O", 0.768, 0.446, 0.8271], ["Hf", 0.8463, 0.0063, 0.9327], ["Ti", 0.6507, 0.1483, 0.8965], ["Ti", 0.3366, 0.2429, 0.7362], ["Hf", 0.0105, 0.671, 0.6906], ["O", 0.1677, 0.393, 0.9572], ["O", 0.8455, 0.641, 0.962], ["O", 0.1357, 0.1557, 0.7227], ["O", 0.8054, 0.8971, 0.7344], ["Ti", 0.3446, 0.4944, 0.6842], ["Ti", 0.0376, 0.2239, 0.7454], ["O", 0.6187, 0.7374, 0.7784], ["O", 0.957, 0.4711, 0.9571], ["O", 0.4693, 0.9814, 0.9618], ["O", 0.6511, 0.4758, 0.907], ["Hf", 0.4665, 0.3286, 0.9278], ["O", 0.8488, 0.2249, 0.8159], ["O", 0.8472, 0.6715, 0.6678], ["O", 0.918, 0.7098, 0.8503], ["O", 0.4656, 0.8413, 0.8161], ["O", 0.3588, 0.1723, 0.9607], ["O", 0.7504, 0.5273, 0.776], ["O", 0.6777, 0.0144, 0.917], ["O", 0.6511, 0.2648, 0.7633], ["Hf", 0.6597, 0.0512, 0.8247], ["O", 0.9779, 0.1084, 0.7766], ["O", 0.3338, 0.9365, 0.7762], ["O", 0.3203, 0.0779, 0.7191], ["O", 0.3322, 0.6549, 0.6644], ["O", 0.4129, 0.2757, 0.8198], ["Hf", 0.8266, 0.9047, 0.7788], ["O", 0.5302, 0.1363, 0.8117], ["Ti", 0.4464, 0.8679, 0.7733], ["Hf", 0.2656, 0.3251, 0.8039], ["Hf", 0.6013, 0.3461, 0.7993], ["O", 0.1917, 0.3625, 0.6655], ["O", 0.1786, 0.5214, 0.9073], ["Hf", 0.5384, 0.7018, 0.8208], ["O", 0.3349, 0.4144, 0.7244], ["O", 0.4787, 0.7218, 0.9086], ["O", 0.5013, 0.3219, 0.7116], ["O", 0.9862, 0.5001, 0.6658], ["O", 0.1978, 0.6994, 0.7151], ["O", 0.6654, 0.6112, 0.724], ["O", 0.676, 0.2317, 0.7102], ["Hf", 0.4899, 0.1667, 0.685], ["Hf", 0.4058, 0.7988, 0.8752], ["O", 0.1588, 0.8426, 0.667], ["Ti", 0.6709, 0.1213, 0.7435], ["Hf", 0.0027, 0.3539, 0.926], ["O", 0.6339, 0.3097, 0.6607], ["O", 0.2936, 0.1545, 0.9064], ["O", 0.2647, 0.1622, 0.776]]}, "structure_after_r2scan": {"lattice_angstrom": [[9.567, 5.524, 0.0], [-9.567, 5.524, 0.0], [0.0, 0.0, 44.944]], "sites_fractional": [["Ga", 0.9995, 0.4962, 0.6239], ["Ga", 0.1682, 0.8348, 0.6245], ["Ga", 0.9948, 0.9961, 0.6261], ["Ga", 0.1676, 0.3336, 0.6247], ["Ga", 0.3328, 0.6622, 0.6229], ["Ga", 0.3301, 0.164, 0.6229], ["Ga", 0.4998, 0.4975, 0.6231], ["Ga", 0.668, 0.8302, 0.6273], ["Ga", 0.4989, 0.9937, 0.6247], ["Ga", 0.6648, 0.3305, 0.6215], ["Ga", 0.8338, 0.6636, 0.6259], ["Ga", 0.8358, 0.1662, 0.6243], ["N", 0.1664, 0.6664, 0.6105], ["N", 0.3348, 0.9978, 0.6097], ["N", 0.1616, 0.1629, 0.6109], ["N", 0.3337, 0.4981, 0.6087], ["N", 0.5023, 0.8302, 0.6109], ["N", 0.496, 0.3303, 0.6088], ["N", 0.669, 0.6652, 0.6109], ["N", 0.8315, 0.9969, 0.6109], ["N", 0.6656, 0.1604, 0.6099], ["N", 0.8338, 0.4991, 0.6099], ["N", 0.9997, 0.8321, 0.6108], ["N", 0.0024, 0.3334, 0.6095], ["Ga", 0.1665, 0.6668, 0.5668], ["Ga", 0.3338, 0.9995, 0.5665], ["Ga", 0.1652, 0.1661, 0.5671], ["Ga", 0.3331, 0.4994, 0.5661], ["Ga", 0.5013, 0.8334, 0.5671], ["Ga", 0.4991, 0.3332, 0.566], ["Ga", 0.6676, 0.6672, 0.5673], ["Ga", 0.8331, 0.9993, 0.5673], ["Ga", 0.6666, 0.165, 0.5666], ["Ga", 0.8339, 0.5009, 0.5666], ["Ga", 0.9997, 0.8334, 0.5672], ["Ga", 0.0006, 0.3335, 0.5665], ["N", 0.0, 0.5, 0.5522], ["N", 0.1667, 0.8333, 0.5522], ["N", 0.0, 0.0, 0.5522], ["N", 0.1667, 0.3333, 0.5522], ["N", 0.3333, 0.6667, 0.5522], ["N", 0.3333, 0.1667, 0.5522], ["N", 0.5, 0.5, 0.5522], ["N", 0.6667, 0.8333, 0.5522], ["N", 0.5, 0.0, 0.5522], ["N", 0.6667, 0.3333, 0.5522], ["N", 0.8333, 0.6667, 0.5522], ["N", 0.8333, 0.1667, 0.5522], ["Ga", 0.0, 0.5, 0.5087], ["Ga", 0.1667, 0.8333, 0.5087], ["Ga", 0.0, 0.0, 0.5087], ["Ga", 0.1667, 0.3333, 0.5087], ["Ga", 0.3333, 0.6667, 0.5087], ["Ga", 0.3333, 0.1667, 0.5087], ["Ga", 0.5, 0.5, 0.5087], ["Ga", 0.6667, 0.8333, 0.5087], ["Ga", 0.5, 0.0, 0.5087], ["Ga", 0.6667, 0.3333, 0.5087], ["Ga", 0.8333, 0.6667, 0.5087], ["Ga", 0.8333, 0.1667, 0.5087], ["N", 0.1667, 0.6667, 0.4945], ["N", 0.3333, 1.0, 0.4945], ["N", 0.1667, 0.1667, 0.4945], ["N", 0.3333, 0.5, 0.4945], ["N", 0.5, 0.8333, 0.4945], ["N", 0.5, 0.3333, 0.4945], ["N", 0.6667, 0.6667, 0.4945], ["N", 0.8333, 1.0, 0.4945], ["N", 0.6667, 0.1667, 0.4945], ["N", 0.8333, 0.5, 0.4945], ["N", 0.0, 0.8333, 0.4945], ["N", 1.0, 0.3333, 0.4945], ["Ga", 0.1667, 0.6667, 0.4509], ["Ga", 0.3333, 1.0, 0.4509], ["Ga", 0.1667, 0.1667, 0.4509], ["Ga", 0.3333, 0.5, 0.4509], ["Ga", 0.5, 0.8333, 0.4509], ["Ga", 0.5, 0.3333, 0.4509], ["Ga", 0.6667, 0.6667, 0.4509], ["Ga", 0.8333, 1.0, 0.4509], ["Ga", 0.6667, 0.1667, 0.4509], ["Ga", 0.8333, 0.5, 0.4509], ["Ga", 0.0, 0.8333, 0.4509], ["Ga", 1.0, 0.3333, 0.4509], ["N", 0.0, 0.5, 0.4367], ["N", 0.1667, 0.8333, 0.4367], ["N", 0.0, 0.0, 0.4367], ["N", 0.1667, 0.3333, 0.4367], ["N", 0.3333, 0.6667, 0.4367], ["N", 0.3333, 0.1667, 0.4367], ["N", 0.5, 0.5, 0.4367], ["N", 0.6667, 0.8333, 0.4367], ["N", 0.5, 0.0, 0.4367], ["N", 0.6667, 0.3333, 0.4367], ["N", 0.8333, 0.6667, 0.4367], ["N", 0.8333, 0.1667, 0.4367], ["Ga", 0.0, 0.5, 0.3931], ["Ga", 0.1667, 0.8333, 0.3931], ["Ga", 0.0, 0.0, 0.3931], ["Ga", 0.1667, 0.3333, 0.3931], ["Ga", 0.3333, 0.6667, 0.3931], ["Ga", 0.3333, 0.1667, 0.3931], ["Ga", 0.5, 0.5, 0.3931], ["Ga", 0.6667, 0.8333, 0.3931], ["Ga", 0.5, 0.0, 0.3931], ["Ga", 0.6667, 0.3333, 0.3931], ["Ga", 0.8333, 0.6667, 0.3931], ["Ga", 0.8333, 0.1667, 0.3931], ["N", 0.1667, 0.6667, 0.3789], ["N", 0.3333, 1.0, 0.3789], ["N", 0.1667, 0.1667, 0.3789], ["N", 0.3333, 0.5, 0.3789], ["N", 0.5, 0.8333, 0.3789], ["N", 0.5, 0.3333, 0.3789], ["N", 0.6667, 0.6667, 0.3789], ["N", 0.8333, 1.0, 0.3789], ["N", 0.6667, 0.1667, 0.3789], ["N", 0.8333, 0.5, 0.3789], ["N", 0.0, 0.8333, 0.3789], ["N", 1.0, 0.3333, 0.3789], ["H", 0.3333, 1.0, 0.3562], ["H", 0.1667, 0.1667, 0.3562], ["H", 0.3333, 0.5, 0.3562], ["H", 0.5, 0.8333, 0.3562], ["H", 0.6667, 0.6667, 0.3562], ["H", 0.6667, 0.1667, 0.3562], ["H", 0.8333, 0.5, 0.3562], ["H", 0.0, 0.8333, 0.3562], ["H", 1.0, 0.3333, 0.3562], ["Ga", 0.9956, 0.4987, 0.9987], ["Ga", 0.1689, 0.8383, 0.0014], ["Ga", 0.999, 0.9985, 0.0005], ["Ga", 0.1665, 0.3417, 0.9975], ["Ga", 0.3379, 0.6723, 0.0014], ["Ga", 0.3359, 0.17, 0.0002], ["Ga", 0.4968, 0.4989, 0.9984], ["Ga", 0.668, 0.8378, 0.0009], ["Ga", 0.4989, 0.0025, 0.0017], ["Ga", 0.6634, 0.3369, 0.9995], ["Ga", 0.8323, 0.6633, 0.0022], ["Ga", 0.8398, 0.1702, 0.9987], ["N", 0.1656, 0.667, 0.0127], ["N", 0.3337, 0.0039, 0.0156], ["N", 0.1662, 0.1712, 0.0119], ["N", 0.3337, 0.5026, 0.0141], ["N", 0.503, 0.8382, 0.0158], ["N", 0.4992, 0.3367, 0.0148], ["N", 0.6645, 0.6669, 0.0129], ["N", 0.8354, 0.0029, 0.0147], ["N", 0.6703, 0.1709, 0.0123], ["N", 0.8319, 0.4972, 0.0153], ["N", 0.9993, 0.8331, 0.0152], ["N", 0.0015, 0.3373, 0.0141], ["Ga", 0.1659, 0.666, 0.0572], ["Ga", 0.3334, 0.0008, 0.0584], ["Ga", 0.1667, 0.168, 0.0567], ["Ga", 0.3333, 0.4996, 0.0574], ["Ga", 0.5005, 0.834, 0.0585], ["Ga", 0.5001, 0.3341, 0.0578], ["Ga", 0.6656, 0.6662, 0.0573], ["Ga", 0.8337, 0.0008, 0.0578], ["Ga", 0.668, 0.1679, 0.057], ["Ga", 0.8333, 0.499, 0.0581], ["Ga", 0.9999, 0.8335, 0.0582], ["Ga", 0.0006, 0.334, 0.0573], ["N", 0.0, 0.5, 0.072], ["N", 0.1667, 0.8333, 0.072], ["N", 0.0, 0.0, 0.072], ["N", 0.1667, 0.3333, 0.072], ["N", 0.3333, 0.6667, 0.072], ["N", 0.3333, 0.1667, 0.072], ["N", 0.5, 0.5, 0.072], ["N", 0.6667, 0.8333, 0.072], ["N", 0.5, 0.0, 0.072], ["N", 0.6667, 0.3333, 0.072], ["N", 0.8333, 0.6667, 0.072], ["N", 0.8333, 0.1667, 0.072], ["Ga", 0.0, 0.5, 0.1156], ["Ga", 0.1667, 0.8333, 0.1156], ["Ga", 0.0, 0.0, 0.1156], ["Ga", 0.1667, 0.3333, 0.1156], ["Ga", 0.3333, 0.6667, 0.1156], ["Ga", 0.3333, 0.1667, 0.1156], ["Ga", 0.5, 0.5, 0.1156], ["Ga", 0.6667, 0.8333, 0.1156], ["Ga", 0.5, 0.0, 0.1156], ["Ga", 0.6667, 0.3333, 0.1156], ["Ga", 0.8333, 0.6667, 0.1156], ["Ga", 0.8333, 0.1667, 0.1156], ["N", 0.1667, 0.6667, 0.1298], ["N", 0.3333, 1.0, 0.1298], ["N", 0.1667, 0.1667, 0.1298], ["N", 0.3333, 0.5, 0.1298], ["N", 0.5, 0.8333, 0.1298], ["N", 0.5, 0.3333, 0.1298], ["N", 0.6667, 0.6667, 0.1298], ["N", 0.8333, 1.0, 0.1298], ["N", 0.6667, 0.1667, 0.1298], ["N", 0.8333, 0.5, 0.1298], ["N", 0.0, 0.8333, 0.1298], ["N", 1.0, 0.3333, 0.1298], ["Ga", 0.1667, 0.6667, 0.1734], ["Ga", 0.3333, 1.0, 0.1734], ["Ga", 0.1667, 0.1667, 0.1734], ["Ga", 0.3333, 0.5, 0.1734], ["Ga", 0.5, 0.8333, 0.1734], ["Ga", 0.5, 0.3333, 0.1734], ["Ga", 0.6667, 0.6667, 0.1734], ["Ga", 0.8333, 1.0, 0.1734], ["Ga", 0.6667, 0.1667, 0.1734], ["Ga", 0.8333, 0.5, 0.1734], ["Ga", 0.0, 0.8333, 0.1734], ["Ga", 1.0, 0.3333, 0.1734], ["N", 0.0, 0.5, 0.1876], ["N", 0.1667, 0.8333, 0.1876], ["N", 0.0, 0.0, 0.1876], ["N", 0.1667, 0.3333, 0.1876], ["N", 0.3333, 0.6667, 0.1876], ["N", 0.3333, 0.1667, 0.1876], ["N", 0.5, 0.5, 0.1876], ["N", 0.6667, 0.8333, 0.1876], ["N", 0.5, 0.0, 0.1876], ["N", 0.6667, 0.3333, 0.1876], ["N", 0.8333, 0.6667, 0.1876], ["N", 0.8333, 0.1667, 0.1876], ["Ga", 0.0, 0.5, 0.2311], ["Ga", 0.1667, 0.8333, 0.2311], ["Ga", 0.0, 0.0, 0.2311], ["Ga", 0.1667, 0.3333, 0.2311], ["Ga", 0.3333, 0.6667, 0.2311], ["Ga", 0.3333, 0.1667, 0.2311], ["Ga", 0.5, 0.5, 0.2311], ["Ga", 0.6667, 0.8333, 0.2311], ["Ga", 0.5, 0.0, 0.2311], ["Ga", 0.6667, 0.3333, 0.2311], ["Ga", 0.8333, 0.6667, 0.2311], ["Ga", 0.8333, 0.1667, 0.2311], ["N", 0.1667, 0.6667, 0.2454], ["N", 0.3333, 1.0, 0.2454], ["N", 0.1667, 0.1667, 0.2454], ["N", 0.3333, 0.5, 0.2454], ["N", 0.5, 0.8333, 0.2454], ["N", 0.5, 0.3333, 0.2454], ["N", 0.6667, 0.6667, 0.2454], ["N", 0.8333, 1.0, 0.2454], ["N", 0.6667, 0.1667, 0.2454], ["N", 0.8333, 0.5, 0.2454], ["N", 0.0, 0.8333, 0.2454], ["N", 1.0, 0.3333, 0.2454], ["H", 0.3333, 1.0, 0.2681], ["H", 0.1667, 0.1667, 0.2681], ["H", 0.3333, 0.5, 0.2681], ["H", 0.5, 0.8333, 0.2681], ["H", 0.6667, 0.6667, 0.2681], ["H", 0.6667, 0.1667, 0.2681], ["H", 0.8333, 0.5, 0.2681], ["H", 0.0, 0.8333, 0.2681], ["H", 1.0, 0.3333, 0.2681], ["O", 0.9183, 0.6275, 0.9091], ["O", 0.3507, 0.3983, 0.9042], ["O", 0.8789, 0.4936, 0.7158], ["Ti", 0.353, 0.0755, 0.8028], ["Hf", 0.9313, 0.628, 0.8031], ["Ti", 0.1558, 0.5516, 0.8636], ["O", 0.8675, 0.1851, 0.7349], ["O", 0.2569, 0.9713, 0.833], ["Hf", 0.6985, 0.4544, 0.7338], ["O", 0.0075, 0.8244, 0.7126], ["O", 0.5838, 0.9859, 0.8654], ["O", 0.012, 0.1759, 0.9098], ["Hf", 0.5003, 0.5836, 0.7495], ["Hf", 0.7689, 0.6554, 0.8817], ["O", 0.3374, 0.6096, 0.8536], ["O", 0.0488, 0.5976, 0.774], ["O", 0.8689, 0.1946, 0.6639], ["Ti", 0.8839, 0.3569, 0.8412], ["O", 0.072, 0.0242, 0.8654], ["O", 0.2096, 0.7417, 0.8689], ["O", 0.8891, 0.1739, 0.9589], ["O", 0.1451, 0.8908, 0.9066], ["O", 0.5265, 0.1771, 0.9132], ["O", 0.4249, 0.5249, 0.799], ["Hf", 0.1096, 0.87, 0.8628], ["O", 0.5095, 0.9401, 0.7318], ["O", 0.2034, 0.3032, 0.8428], ["Hf", 0.9873, 0.8009, 0.9365], ["Hf", 0.8064, 0.8052, 0.6962], ["Hf", 0.1645, 0.5545, 0.7499], ["O", 0.487, 0.4972, 0.664], ["O", 0.9857, 0.9768, 0.6679], ["O", 0.0422, 0.54, 0.8316], ["O", 0.649, 0.3683, 0.9592], ["O", 0.7181, 0.2324, 0.8601], ["O", 0.1691, 0.8648, 0.9608], ["Hf", 0.3251, 0.0102, 0.9309], ["Hf", 0.3981, 0.7998, 0.6965], ["Hf", 0.8964, 0.3231, 0.6947], ["O", 0.4741, 0.9727, 0.6674], ["O", 0.842, 0.8268, 0.909], ["O", 0.4643, 0.4778, 0.9573], ["Hf", 0.3425, 0.5378, 0.9312], ["O", 0.999, 0.3695, 0.8737], ["Hf", 0.176, 0.2103, 0.8822], ["O", 0.5108, 0.3985, 0.7632], ["O", 0.9453, 0.8085, 0.792], ["O", 0.8065, 0.3161, 0.9159], ["O", 0.4005, 0.898, 0.9103], ["O", 0.7466, 0.9149, 0.8193], ["O", 0.0782, 0.3978, 0.7198], ["O", 0.384, 0.6994, 0.9612], ["O", 0.6823, 0.8262, 0.668], ["Ti", 0.5155, 0.8634, 0.9392], ["O", 0.6481, 0.0089, 0.7778], ["O", 0.4524, 0.6657, 0.713], ["O", 0.3659, 0.6805, 0.7643], ["Hf", 0.15, 0.0053, 0.6927], ["O", 0.9705, 0.9575, 0.9596], ["O", 0.1728, 0.3788, 0.7707], ["O", 0.6746, 0.8715, 0.96], ["O", 0.3177, 0.1354, 0.6637], ["O", 0.6341, 0.6559, 0.8538], ["Ti", 0.8048, 0.4738, 0.9351], ["O", 0.7774, 0.4462, 0.8267], ["Hf", 0.8508, 0.0055, 0.9325], ["Ti", 0.6554, 0.1489, 0.8962], ["Ti", 0.3519, 0.2428, 0.7362], ["Hf", 0.0174, 0.6686, 0.6904], ["O", 0.1709, 0.3928, 0.9574], ["O", 0.8495, 0.6422, 0.962], ["O", 0.1483, 0.1555, 0.7223], ["O", 0.8209, 0.9026, 0.7342], ["Ti", 0.3499, 0.4925, 0.684], ["Ti", 0.0519, 0.2239, 0.7456], ["O", 0.6413, 0.7313, 0.7782], ["O", 0.9578, 0.4693, 0.9576], ["O", 0.472, 0.9821, 0.9611], ["O", 0.656, 0.478, 0.9069], ["Hf", 0.4703, 0.3313, 0.9272], ["O", 0.8584, 0.2289, 0.8146], ["O", 0.854, 0.6718, 0.6676], ["O", 0.9247, 0.7113, 0.8506], ["O", 0.4775, 0.8388, 0.818], ["O", 0.3604, 0.1735, 0.9598], ["O", 0.7665, 0.5308, 0.7759], ["O", 0.6847, 0.0174, 0.9171], ["O", 0.6664, 0.2679, 0.7607], ["Hf", 0.6733, 0.0525, 0.8241], ["O", 0.9965, 0.1089, 0.7769], ["O", 0.3357, 0.9333, 0.7774], ["O", 0.3311, 0.0761, 0.7186], ["O", 0.3395, 0.6548, 0.664], ["O", 0.431, 0.279, 0.8187], ["Hf", 0.8467, 0.9048, 0.7786], ["O", 0.5434, 0.1354, 0.8101], ["Ti", 0.4528, 0.8709, 0.7729], ["Hf", 0.2826, 0.3274, 0.8035], ["Hf", 0.6171, 0.3455, 0.7982], ["O", 0.198, 0.3626, 0.6649], ["O", 0.1766, 0.5258, 0.9089], ["Hf", 0.5577, 0.7076, 0.8195], ["O", 0.3524, 0.4111, 0.7234], ["O", 0.4798, 0.7236, 0.908], ["O", 0.5219, 0.3175, 0.713], ["O", 0.9928, 0.4984, 0.6653], ["O", 0.203, 0.6968, 0.7151], ["O", 0.673, 0.6177, 0.7232], ["O", 0.6816, 0.1956, 0.7064], ["Hf", 0.5003, 0.1632, 0.6851], ["Hf", 0.4161, 0.8027, 0.8732], ["O", 0.1648, 0.8378, 0.6665], ["Ti", 0.6837, 0.1228, 0.7432], ["Hf", 0.0043, 0.351, 0.9267], ["O", 0.64, 0.3092, 0.6608], ["O", 0.3015, 0.1556, 0.9046], ["O", 0.2798, 0.1636, 0.7755]]}, "definitions": "The barrier for holes is the channel's valence edge less the insulator's, and that for electrons is the insulator's conduction edge less the channel's. By our own rule, the glass's valence edge passes over one filled level for every 20 anions, which in oxides usually puts it 0.2 to 0.7 eV under the highest, and with nitrogen can put it further. Its conduction edge passes over up to as many empty levels that are spread over fewer than ten atoms.", "run_times": ["r²SCAN and HSE06 on the channel's crystal (4 atoms): 11 s on 16 vCPUs (Intel Xeon).", "melt, quench and vibrations of the glass with PET-MAD, 6 runs (99 atoms): 1,071 to 1,687 s each on 4 vCPUs (AMD EPYC, Intel Xeon).", "r²SCAN relaxation of the glass in the DFT code, 6 runs (99 atoms): 210 to 593 s each on 16 vCPUs (AMD EPYC).", "levels of the glass in the DFT code, once with HSE06 and twice with dielectric-dependent PBE0, 6 runs (99 atoms): 359 to 707 s each on 16 vCPUs (AMD EPYC, Intel Xeon).", "melt and quench of the insulator on the channel with PET-MAD, 10 runs (285 atoms): 760 to 2,083 s each on 16 vCPUs (AMD EPYC, Intel Xeon).", "r²SCAN relaxation of the stack in the DFT code, 10 runs (375 atoms): 418 to 1,786 s each on 16 vCPUs (AMD EPYC, Intel Xeon)."]}